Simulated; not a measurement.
{"formula": "Pb2OF2", "space_group": "P4_2/nmc", "property": "phonon spectrum", "method": {"name": "harmonic phonons by finite displacements in r²SCAN", "program": "The DFT code for the forces and phonopy 4.13 for the interpolation, with our own scripts for the force constants and sums", "known_error": "In our tests of r²SCAN on insulators without moments, the highest optical frequency at Γ, without any longitudinal shift, was typically 1.3% from the measured one (91 crystals) and the entropy at 298 K 1.2% (62), with nine in ten within about 6 and 4%, but one soft polar mode was 30% too low."}, "notes": ["The force constants are from frozen waves at 6 distinct wavevectors, on a superlattice that is at least 11 Å across.", "The LO–TO splitting is from Born charges and ε∞ found by perturbation theory with r²SCAN.", "The optical frequencies at Γ are without the shift of the longitudinal modes.", "The sums over the modes are given whether or not the crystal survives to each temperature, and leave out anharmonicity and thermal expansion.", "An instability between the calculated wavevectors could be missed, as could a weak one to a uniform strain.", "The Debye temperature is that of a Debye spectrum with the same mean frequency, and can lie far from the usual one, which rests on the sound waves.", "The dispersion's lines are in the reciprocal axes of the conventional cell, and run from Γ up to the wave that doubles the primitive cell. A point with * is interpolated, which is least sure for the lowest branches, and can make a real mode imaginary. At ζ = 0 the longitudinal modes have their shift for that direction.", "The vibrations are calculated without spin–orbit coupling, which can shift them with such heavy atoms.", "The remaining notes are on the crystal's structure and ground state.", "The gap in r²SCAN is typically 20 to 30% too narrow, by our tests.", "With spin–orbit coupling a gap in r²SCAN is usually too narrow, so it needn't be nearer the real one than the gap without."], "caution": "The crystal's structure or ground state is in some doubt; see the notes after the results.", "structure": {"origin_choice": 2, "cell": {"a": 8.199, "c": 5.726}, "sites": [["Pb", "8g", 0.25, 0.0263, 0.0575], ["O", "4d", 0.25, 0.25, 0.3362], ["F", "8f", 0.5387, 0.4613, 0.25]], "relaxed_in": "r²SCAN", "starting_structure": "a measured one from the Crystallography Open Database"}, "values": {"has_imaginary_modes": false, "highest_frequency_cm-1": 495, "optical_frequencies_at_gamma_cm-1": [29, 49, 54, 54, 57, 60, 67, 67, 69, 69, 76, 76, 83, 96, 100, 100, 101, 107, 108, 108, 111, 115, 125, 129, 132, 132, 133, 135, 139, 152, 152, 159, 160, 160, 160, 171, 171, 179, 182, 241, 241, 241, 243, 253, 253, 292, 292, 294, 309, 309, 316, 450, 450, 453, 453, 461, 482], "highest_longitudinal_frequency_at_gamma_cm-1": 494, "frequencies_at_zone_boundary_cm-1": {"X": [27, 27, 30, 30, 49, 49, 51, 51, 66, 66, 67, 67, 72, 72, 88, 88, 90, 90, 105, 105, 106, 106, 115, 115, 124, 124, 127, 127, 137, 137, 146, 146, 147, 147, 148, 148, 162, 162, 195, 195, 196, 196, 236, 236, 251, 251, 261, 261, 300, 300, 302, 302, 312, 312, 451, 451, 456, 456, 489, 489], "M": [29, 29, 30, 30, 54, 54, 56, 56, 56, 56, 64, 64, 80, 80, 85, 85, 104, 104, 105, 105, 108, 108, 108, 108, 124, 124, 130, 130, 134, 134, 137, 137, 138, 138, 171, 171, 181, 181, 181, 181, 184, 184, 226, 226, 255, 255, 265, 265, 302, 302, 305, 305, 308, 308, 436, 436, 462, 462, 495, 495], "Z": [33, 33, 41, 41, 52, 52, 52, 52, 55, 55, 59, 59, 74, 74, 83, 83, 89, 89, 94, 94, 108, 108, 109, 109, 124, 124, 127, 127, 133, 133, 142, 142, 165, 165, 169, 169, 183, 183, 194, 194, 206, 206, 215, 215, 227, 227, 278, 278, 300, 300, 311, 311, 411, 411, 443, 443, 445, 445, 452, 452], "R": [38, 38, 43, 43, 50, 50, 56, 56, 58, 58, 60, 60, 71, 71, 78, 78, 92, 92, 99, 99, 106, 106, 117, 117, 119, 119, 130, 130, 136, 136, 147, 147, 160, 160, 169, 169, 184, 184, 199, 199, 204, 204, 222, 222, 234, 234, 250, 250, 306, 306, 314, 314, 415, 415, 420, 420, 444, 444, 467, 467], "A": [41, 41, 44, 44, 53, 53, 53, 53, 59, 59, 59, 59, 76, 76, 86, 86, 86, 86, 96, 96, 116, 116, 118, 118, 118, 118, 139, 139, 139, 139, 143, 143, 162, 162, 169, 169, 184, 184, 184, 184, 206, 206, 219, 219, 245, 245, 245, 245, 305, 305, 316, 316, 416, 416, 416, 416, 433, 433, 476, 476]}, "dispersion_cm-1": {"(ζ, 0, 0)": {"ζ = 0": [0, 0, 0, 29, 49, 54, 54, 57, 60, 67, 67, 69, 71, 76, 81, 83, 96, 100, 100, 101, 107, 108, 111, 115, 119, 125, 129, 132, 132, 133, 135, 139, 152, 159, 159, 160, 160, 160, 171, 179, 182, 241, 241, 241, 243, 253, 253, 272, 292, 292, 294, 309, 309, 316, 450, 453, 453, 461, 482, 494], "ζ = 1/4*": [13, 16, 25, 34, 45, 51, 54, 55, 62, 67, 68, 69, 70, 76, 81, 86, 94, 97, 102, 103, 104, 111, 112, 113, 122, 125, 127, 132, 134, 136, 137, 139, 151, 152, 154, 160, 161, 161, 173, 188, 191, 221, 239, 239, 250, 252, 255, 268, 295, 297, 297, 307, 310, 314, 450, 452, 454, 459, 483, 494], "ζ = 1/2": [27, 27, 30, 30, 49, 49, 51, 51, 66, 66, 67, 67, 72, 72, 88, 88, 90, 90, 105, 105, 106, 106, 115, 115, 124, 124, 127, 127, 137, 137, 146, 146, 147, 147, 148, 148, 162, 162, 195, 195, 196, 196, 236, 236, 251, 251, 261, 261, 300, 300, 302, 302, 312, 312, 451, 451, 456, 456, 489, 489]}, "(ζ, ζ, 0)": {"ζ = 0": [0, 0, 0, 29, 49, 54, 54, 57, 60, 67, 67, 69, 71, 76, 81, 83, 96, 100, 100, 101, 107, 108, 111, 115, 119, 125, 129, 132, 132, 133, 135, 139, 152, 159, 159, 160, 160, 160, 171, 179, 182, 241, 241, 241, 243, 253, 253, 272, 292, 292, 294, 309, 309, 316, 450, 453, 453, 461, 482, 494], "ζ = 1/4*": [17, 20, 32, 39, 43, 45, 52, 60, 61, 63, 66, 69, 73, 74, 85, 88, 92, 99, 102, 103, 105, 112, 113, 114, 120, 121, 129, 131, 134, 137, 138, 145, 146, 147, 153, 163, 165, 170, 180, 181, 188, 212, 234, 234, 252, 253, 258, 268, 295, 299, 302, 306, 309, 313, 440, 445, 461, 465, 485, 495], "ζ = 1/2": [29, 29, 30, 30, 54, 54, 56, 56, 56, 56, 64, 64, 80, 80, 85, 85, 104, 104, 105, 105, 108, 108, 108, 108, 124, 124, 130, 130, 134, 134, 137, 137, 138, 138, 171, 171, 181, 181, 181, 181, 184, 184, 226, 226, 255, 255, 265, 265, 302, 302, 305, 305, 308, 308, 436, 436, 462, 462, 495, 495]}, "(0, 0, ζ)": {"ζ = 0": [0, 0, 0, 29, 49, 54, 54, 57, 60, 67, 67, 69, 69, 76, 76, 83, 96, 100, 100, 107, 108, 108, 111, 115, 125, 129, 132, 132, 133, 135, 138, 152, 152, 152, 159, 160, 160, 160, 171, 171, 179, 182, 241, 241, 241, 243, 253, 292, 292, 294, 307, 309, 309, 428, 450, 450, 453, 453, 461, 482], "ζ = 1/4*": [19, 19, 37, 44, 51, 51, 56, 58, 58, 59, 64, 64, 70, 73, 73, 76, 91, 97, 97, 103, 104, 107, 107, 122, 123, 130, 131, 131, 131, 132, 136, 158, 158, 159, 164, 164, 170, 176, 176, 179, 179, 206, 218, 234, 234, 238, 270, 282, 294, 294, 311, 311, 350, 435, 446, 446, 449, 449, 451, 472], "ζ = 1/2": [33, 33, 41, 41, 52, 52, 52, 52, 55, 55, 59, 59, 74, 74, 83, 83, 89, 89, 94, 94, 108, 108, 109, 109, 124, 124, 127, 127, 133, 133, 142, 142, 165, 165, 169, 169, 183, 183, 194, 194, 206, 206, 215, 215, 227, 227, 278, 278, 300, 300, 311, 311, 411, 411, 443, 443, 445, 445, 452, 452]}}, "density_of_states": {"bin_width_cm-1": 25, "percent_of_modes": [1, 7, 15, 8, 12, 11, 8, 6, 3, 5, 3, 1, 6, 1, 1, 1, 1, 5, 3, 2]}, "mean_frequency_cm-1": 178, "mean_frequency_by_element_cm-1": {"Pb": 86, "O": 361, "F": 179}, "debye_temperature_of_the_mean_frequency_K": 342, "widest_gap_cm-1": 0, "zero_point_energy_meV_per_atom": 33.2, "vibrational_free_energy_meV_per_atom": {"50 K": 32, "100 K": 27, "200 K": 5, "298 K": -28, "600 K": -169, "1000 K": -416}, "vibrational_entropy_J_per_K_mol_atoms": {"50 K": 5.8, "100 K": 14.3, "200 K": 27.2, "298 K": 36.0, "600 K": 52.7, "1000 K": 65.3}, "isochoric_heat_capacity_J_per_K_mol_atoms": {"50 K": 8.9, "100 K": 15.7, "200 K": 21.1, "298 K": 22.9, "600 K": 24.4, "1000 K": 24.7}, "isochoric_specific_heat_at_298_K_J_per_g_K": 0.245, "mean_on_site_force_constant_N_per_m": {"Pb": 128, "O": 134, "F": 41}, "rms_displacement_along_one_axis_at_298_K_Å": {"Pb": 0.107, "O": 0.111, "F": 0.153}, "rms_displacement_along_one_axis_at_0_K_Å": {"Pb": 0.035, "O": 0.061, "F": 0.077}, "rms_displacement_by_axis_at_298_K_Å": {"Pb": {"c": 0.107, "perpendicular to c": 0.107}, "O": {"c": 0.097, "perpendicular to c": 0.118}, "F": {"c": 0.156, "perpendicular to c": 0.151}}}, "ground_state": {"method": "r²SCAN", "program": "dft", "energy_above_hull_meV_per_atom": 0, "magnetic_order": "none"}, "notes_on_the_results": {"notes": ["The zone's boundary is listed only where a wave doubles the cell. The softest mode there has 90% of its kinetic energy on Pb, and moves the atoms mostly along c.", "The spectrum has no gap wider than 6 cm⁻¹.", "The remaining notes are on the crystal's structure and ground state.", "Learned potentials relaxed some other structures of this formula and put them higher, and DFT didn't calculate them, so one may still be lower."]}, "run_times": {"this_property": ["r²SCAN single point (20 atoms, 64 k-points): 21 s on 4 vCPUs (AMD EPYC).", "r²SCAN single point, 43 runs: from 12 s (20 atoms, 64 k-points) to 34 s (40 atoms, 32 k-points) on 16 vCPUs (AMD EPYC), summing to 19 min.", "r²SCAN DFPT permittivity and Born charges with their ground state (20 atoms, 24 k-points, further k-points of its own for the field's response): 17 s on 16 vCPUs (AMD EPYC).", "phonopy, phonon spectrum and thermal properties from given force constants (20 atoms): 5 s on 4 vCPUs (Intel Xeon).", "phonopy, phonon density of states from given force constants (20 atoms): 2 s on 4 vCPUs (Intel Xeon).", "phonopy, phonon dispersion from given force constants (20 atoms): 2 s on 4 vCPUs (Intel Xeon).", "Together these used 5.1 vCPU-hours."]}}